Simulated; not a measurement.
{"formula": "ZrRuIrIn", "space_group": "F-43m", "property": "optical response and colour of a metal", "method": {"name": "r²SCAN", "program": "dft", "known_error": "In our tests on 21 metals, its reflectance near 633 nm missed the measured one by 4 percentage points in the median, but by 19 to 28 in copper, TiN and AuAl₂, and in an earlier test by 38 in VN."}, "notes": ["The spectrum is that of independent particles, without local fields or spin–orbit coupling. The free electrons' damping isn't calculated, but taken as 0.1 eV. The transitions between bands are smeared by 0.1 eV, and their lifetimes, which would smooth peaks and dips, are left out.", "A reflectance is a flat surface's at normal incidence, and the colour is that of its mirror reflection in daylight. They and ε are means over polarisations. The film is free-standing and has that mean ε, and the sunlight is AM1.5G. The sphere is far smaller than the wavelength, and a value for a range is a mean over photon energy. The dip is the lowest clear local minimum from 390 to 750 nm, and its place is only rough."], "caution": "Some of these results are doubtful; see the notes after them.", "structure": {"cell": {"a": 6.465}, "sites": [["Zr", "4a", 0, 0, 0], ["Ru", "4c", 0.25, 0.25, 0.25], ["Ir", "4d", 0.75, 0.75, 0.75], ["In", "4b", 0.5, 0.5, 0.5]], "relaxed_in": "r²SCAN", "starting_structure": "a calculated one from the Open Quantum Materials Database"}, "values": {"unscreened_plasma_energy_of_free_electrons_eV": null, "lowest_plasmon_eV": null, "interband_onset_eV": null, "reflectance_percent": {"450 nm": 46, "550 nm": 44, "633 nm": 55, "650 nm": 56}, "permittivity_at_633_nm": {"ε1": 3.5, "ε2": 24}, "dip_in_reflectance": {"wavelength_nm": 490, "reflectance_percent": 42}, "interband_ε2": {"0.5 eV": 18, "0.75 eV": 19, "1 eV": 25, "1.25 eV": 29, "1.5 eV": 32, "2 eV": 23, "3 eV": 23, "5 eV": 12}, "colour_CIELAB": {"L*": 74, "a*": 9, "b*": 0, "C*": 9}, "sunlight_absorbed_by_an_opaque_piece_percent": 47, "daylight_through_a_10_nm_film_percent": 26, "absorption_of_a_small_sphere_in_water_um2_per_um3": {"400 to 700 nm": 8.8, "700 to 1350 nm": 2.7}, "mean_interband_ε2_from_800_to_2500_nm": 25}, "ground_state": {"method": "r²SCAN", "program": "dft", "energy_above_hull_meV_per_atom": 0, "magnetic_order": "none"}, "notes_on_the_results": {"notes": ["In this method it is a semimetal, whose few free carriers depend on how the Fermi level is smeared. Their plasma energy comes out about 1.4 eV, which is too rough to count as a value, and the plasmon gets none either.", "Up to 8 eV, the mean ε₂ of the transitions between bands has local peaks of 34 at 1.6 eV and 27 at 3.2 eV. It is already over 1 at 0.3 eV, the lowest energy that is looked at, so no onset is given.", "Between 0.5 and 5 eV, a small sphere of it in water absorbs with its most prominent peak at 2.19 eV, where its cross-section for each volume is 11 μm² per μm³ and ε is 5.2 + 16i. By 5 eV that cross-section has risen further, to 45. The sphere's plasmon needs ε₁ near −3.5 and a small ε₂."]}, "run_times": {"this_property": ["r²SCAN single point with independent-particle optics (4 atoms, 1,024 k-points, 36 empty bands): 2.4 min on 4 vCPUs (AMD EPYC)."]}}